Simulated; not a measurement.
{"formula": "Er2ZrS5", "space_group": "Pnma", "property": "orbital make-up of the electronic states", "method": {"name": "r²SCAN, with Löwdin's projections of the states", "program": "our DFT code", "known_error": "In our tests on 61 crystals, our DFT code and VASP agreed within 0.05 eV on a centre and 1 point on a share nine times in ten, but another choice of orbitals often changes a share by 10 to 60% of itself, and typically moves a centre by 0.1 eV, or by 0.3 for an early metal's d and 0.7 for a metal's p."}, "notes": ["Our DFT code projects the states on free atoms' orbitals, made orthogonal by Löwdin's method, and our own script averages over energy, so counts and shares are approximate.", "A shell's centre is the mean energy of the middle 80% of its filled states, over all its element's atoms, and its marks are the means around their 10% and 90% points. Its count includes its share of the bonds, so a formally empty shell has one too.", "Energies are from the valence-band top, and states are counted down to −17 eV. A shell may have gaps between its marks, so its centre is a mean and needn't be a level. Weight in a distant band can pull a mark far out, and the centre too.", "The shares of the highest filled and the lowest empty state are means over any states that are degenerate with them. Those within 0.3 eV can differ, since a flatter band nearby can outweigh that state.", "The rest of the states lies in shells that aren't named, such as most elements' outer s, or in no orbital, as between the atoms. Most metals' empty p shells aren't projected on, so their neighbours' counts and shares take in part of that weight.", "The d shell of Er is wide enough to take in part of the neighbours' states, so its weight in the filled states can be too high.", "The remaining notes are on the crystal's structure and ground state.", "Er is calculated as trivalent, with its 4f electrons held in the core, so their moment and levels are left out. Its PAW file is pslibrary's, regenerated with an added f projector that was set by agreement with VASP.", "The gap in r²SCAN is typically 20 to 30% too narrow, by our tests."], "values": {"filled_shells": {"Er 5d": {"electrons_per_atom": 1.8, "centre_eV": null, "lower_mark_eV": null, "upper_mark_eV": -1.2}, "Zr 4d": {"electrons_per_atom": 2.6, "centre_eV": null, "lower_mark_eV": null, "upper_mark_eV": -1.1}, "S 3p": {"electrons_per_atom": 4.7, "centre_eV": -2.58, "lower_mark_eV": -4.6, "upper_mark_eV": -0.8}}, "shares_within_0.3_eV_of_the_valence_band_top_percent": {"S 3p": 90, "Zr 4d": 4, "Er 5d": 3, "the rest": 3}, "shares_within_0.3_eV_of_the_conduction_band_bottom_percent": {"Er 5d": 46, "Zr 4d": 31, "S 3p": 11, "the rest": 11}, "shares_of_the_highest_filled_state_percent": {"S 3p": 95, "Er 5d": 2, "Zr 4d": 1, "the rest": 2}, "shares_of_the_lowest_empty_state_percent": {"Er 5d": 64, "Zr 4d": 15, "S 3p": 11, "the rest": 11}}, "structure": {"cell": {"a": 11.552, "b": 7.673, "c": 7.215}, "sites": [["Er", "8d", 0.1797, 0.003, 0.0178], ["Zr", "4c", 0.4946, 0.25, 0.0783], ["S", "4c", 0.2088, 0.25, 0.3058], ["S", "4c", 0.3186, 0.25, 0.828], ["S", "4c", 0.4976, 0.25, 0.4508], ["S", "8d", 0.0971, 0.037, 0.6594]], "relaxed_in": "r²SCAN", "starting_structure": "a calculated one from the Materials Project"}, "ground_state": {"method": "r²SCAN", "program": "our DFT code", "energy_above_hull_meV_per_atom": 11, "magnetic_order_without_4f_moments": "none"}, "notes_on_the_results": {"notes": ["Part of Er 5d lies far down, among the s bands, which pull its lower mark down to −12.2 eV, and can pull its centre too, which comes out at −4.09 eV, so neither is given as a value.", "Part of Zr 4d lies far down, among the s bands, which pull its lower mark down to −10.1 eV, and can pull its centre too, which comes out at −3.41 eV, so neither is given as a value."]}, "run_times": {"this_property": ["Our DFT code, r²SCAN single point with density of states (32 atoms, 48 k-points, 320-point k-mesh for the density of states): 1.7 min on 16 vCPUs (AMD EPYC)."]}}